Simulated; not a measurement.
{"formula": "HgSbI", "space_group": "C2/m", "property": "effective masses", "method": {"name": "r²SCAN+rVV10 without spin–orbit coupling or phonons, as the bare bands' conductivity masses, averaged over each edge's carriers at 300 K", "program": "The DFT code and BoltzTraP2 26.3.1", "known_error": "In our tests against HSE06 with spin–orbit coupling, r²SCAN's mean masses were 8% off for the electrons of 12 semiconductors and 13% off for the holes of nine, which were mostly too light."}, "notes": ["A carrier's mass is the harmonic mean over directions.", "The distance to the next band is the least at one k-point, among the states within 0.1 eV of the edge.", "Spin–orbit coupling on its heavy atoms can change the masses markedly.", "Coordinates of k are in the reciprocal axes of the conventional cell."], "caution": "Some of these results are doubtful; see the notes after them.", "structure": {"cell": {"a": 13.755, "b": 4.169, "c": 8.076, "beta": 114.31}, "sites": [["Hg", "4i", 0.1435, 0, 0.111], ["Sb", "4i", 0.1713, 0, 0.4616], ["I", "4i", 0.4027, 0, 0.1689]], "relaxed_in": "r²SCAN+rVV10", "starting_structure": "a calculated one from the Alexandria database"}, "values": {"electron_mass_mₑ": 0.4, "electron_masses_by_direction_mₑ": {"at 7° from c": 0.21, "along b": 0.42, "at 7° from the normal to the bc plane": 3.7}, "electron_density_of_states_mass_mₑ": 1.7, "effective_density_of_conduction_states_at_300_K_per_cm3": 5.8e+19, "conduction_bottom_at": "near k = (0.19, 0.45, −0.51)", "distance_to_the_next_conduction_band_eV": 0.42, "hole_mass_mₑ": 0.41, "hole_masses_by_direction_mₑ": {"at 8° from the normal to the ab plane": 0.17, "along b": 1.0, "at 8° from a": 2.7}, "hole_density_of_states_mass_mₑ": 0.77, "effective_density_of_valence_states_at_300_K_per_cm3": 1.7e+19, "valence_top_at": "Γ", "distance_to_the_next_valence_band_eV": 0.64}, "ground_state": {"method": "r²SCAN+rVV10", "program": "dft", "energy_above_hull_meV_per_atom": 29, "magnetic_order": "none"}, "notes_on_the_results": {"notes": ["The conduction band comes within 0.02 eV of its bottom at the zone-boundary point k = (0.5, 0.5, −0.5) too.", "HSE06 puts the conduction bottom at zone-boundary point k = (1, 0, 0), so the electrons' masses may differ from these.", "The remaining notes are on the crystal's structure and ground state.", "At its size, the gap in r²SCAN+rVV10 is typically 20 to 40% too narrow, by our tests, and can be under half the real one."]}, "run_times": {"this_property": ["r²SCAN+rVV10 single point with band energies, 2 runs (6 atoms, 48 k-points): 11 s (bands at 1 k-point) and 18 s (bands at 69 k-points) on 4 vCPUs (Intel Xeon).", "r²SCAN+rVV10 single point with band energies, 4 runs (6 atoms, 48 k-points): from 11 s (bands at 264 k-points) to 20 s (bands at 288 k-points) on 16 vCPUs (Intel Xeon), summing to 55 s.", "BoltzTraP2, band interpolation and Boltzmann transport (6 atoms, 3 bands, 581 irreducible k-points): 4 s on 4 vCPUs (AMD EPYC).", "Together these used 17 vCPU-minutes."]}}